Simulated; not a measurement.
{"formula": "BiPO4", "space_group": "Pmn2_1", "property": "relaxed structure and formation energy", "method": {"name": "r²SCAN", "program": "dft", "known_error": "On oxides and halides in our tests, it missed measured formation enthalpies by 0.07 eV per atom and volumes by 1% on average. Its competing phases and elements may have used any of our builds. Put on one zero, their energies agreed within 0.13 meV per atom in nine of ten, but about one magnetic run in fifty ended in another state."}, "notes": ["A learned potential took the relaxation's first steps, and DFT finished it. No distortion of lower symmetry was looked for, except any that an order of spins or orbitals brings, so the crystal may be unstable against one.", "The values with spin–orbit coupling rest on a further run, with no atom moved. All the others leave it out. In our tests on four compounds of Pb, formation energies lay 0.12 eV per atom below measured enthalpies on average without the coupling, and 0.03 below with it.", "The hull is built from a list of measured and predicted phases of these elements, in the same method. Most of those were relaxed by a learned potential and then loosely by DFT, which in a few left the potential's cell as it was.", "Without spin–orbit coupling, which lowers free atoms of Tl, Pb, Bi and Po, the cohesive energy is too high.", "A label such as O1 counts that element's sites, in the structure's order.", "The formation energy is relative to rhombohedral Bi, black P (measured enthalpies usually start from red P or else from white P, which lies higher) and O₂ molecules.", "With spin–orbit coupling a gap in r²SCAN is usually too narrow, so it needn't be nearer the real one than the gap without."], "values": {"formation_energy_eV_per_atom": -2.06, "energy_above_hull_meV_per_atom": 29, "cohesive_energy_eV_per_atom": 4.9, "band_gap_eV": 4.0, "gap_is_direct": false, "least_direct_gap_eV": 4.08, "density_g_per_cm3": 6.24, "volume_Å3_per_atom": 13.48, "magnetic_order": "none", "formation_energy_with_spin_orbit_eV_per_atom": -1.967, "band_gap_with_spin_orbit_eV": 2.95, "least_direct_gap_with_spin_orbit_eV": 3.09, "dimensions_of_bonding": 3, "is_polar": true, "nearest_neighbours_Å": {"P–O": 1.52, "Bi–O": 2.27}, "neighbours": {"Bi": "8 O (6 at 2.27 to 2.45 and 2 at 3.00 to 3.04 Å)", "P": "4 O (1 at 1.52, 1 at 1.54 and 2 at 1.56 Å)", "O1": "1 P at 1.52 Å and 2 Bi at 2.30 and 3.04 Å", "O2": "1 P at 1.54 Å and 2 Bi at 2.27 and 3.00 Å", "O3": "1 P at 1.56 Å and 2 Bi at 2.44 and 2.45 Å"}, "shortest_distances_of_other_pairs_Å": {"Bi–P": 3.11}, "lowest_mixture_of_other_formulas": [{"formula": "Bi2P4O13", "space_group": "C2/c", "share_of_atoms": 0.633, "formation_energy_eV_per_atom": -2.153, "structure_is_from": "the Materials Project"}, {"formula": "Bi3O3(PO4)", "space_group": "C2/m", "share_of_atoms": 0.367, "formation_energy_eV_per_atom": -1.736, "structure_is_by_analogy": true}], "energy_above_that_mixture_meV_per_atom": -59}, "measured": ["Measured on BiPO4 (P21/c): band gap 4.49 eV (powder, diffuse reflectance).", "Measured on BiPO4 (phase not stated): band gap 3.85 eV.", "Measured on BiPO4 (P21/c): band gap 3.87 eV (powder, diffuse reflectance).", "Measured on BiPO4 (P21/m): density 6.323 g/cm³.", "Measured on BiPO4 (monoclinic, P21/c): formation enthalpy -1173 kJ/mol.", "Measured on BiPO4 (P21/m): volume 13.44 Å³/atom (diffraction)."], "structure": {"cell": {"a": 6.983, "b": 4.845, "c": 4.781}, "sites": [["Bi", "2a", 0, 0.1279, 0], ["P", "2a", 0, 0.6797, 0.4664], ["O", "2a", 0, 0.3699, 0.4136], ["O", "2a", 0, 0.7101, 0.7863], ["O", "4b", 0.1726, 0.8317, 0.3285]], "relaxed_in": "r²SCAN", "before_relaxation": {"source": "a calculated one from the Alexandria database", "space_group": "Pmn2_1", "cell": {"a": 7.026, "b": 4.932, "c": 4.857}, "sites": [["Bi", "2a", 0, 0.1176, 0], ["P", "2a", 0, 0.6785, 0.4584], ["O", "2a", 0, 0.3735, 0.3986], ["O", "2a", 0, 0.7053, 0.7756], ["O", "4b", 0.173, 0.8323, 0.3226]]}}, "notes_on_the_results": {"notes": ["Through its 8 O, Bi shares edges with 2 P, and corners with 8 Bi and 4 P. Through its 4 O, P shares edges with 2 Bi, and corners with 4 Bi.", "The crystal lies 29 meV per atom above another structure of this formula, one from the Materials Project in space group P2_1/c. That structure has a formation energy of −2.089 eV per atom and 12.4 Å³ per atom, and is listed with 24 atoms in its primitive cell. On its own mesh of k-points, that structure's gap is 4.5 eV in r²SCAN. The Materials Project or the COD lists a sample in that space group.", "No moments survive from a start with parallel spins.", "The band gap is indirect, from a point near k = (0.42, 0.5, 0) to the zone-boundary point k = (0, 0.5, 0). The least direct gap lies at a point near k = (0.33, 0.5, 0). Here k is in the reciprocal axes of the conventional cell.", "Without spin–orbit coupling, a wide gap in r²SCAN of an oxide of Bi is typically within about 10% of the measured edge of absorption."]}, "run_times": {"relaxation_and_ground_state": ["The learned potential PET-MAD, first guess at the structure, which DFT may not use (12 atoms): 19 s on 4 vCPUs (AMD EPYC).", "r²SCAN single point, 3 runs (12 atoms): from 8 s (36 k-points) to 29 s (72 k-points, spin-polarised) on 4 vCPUs (Intel Xeon), summing to 62 s.", "r²SCAN relaxation (12 atoms, 72 k-points, 5 steps): 26 s on 4 vCPUs (Intel Xeon).", "r²SCAN single point with band energies, 3 runs (12 atoms, 72 k-points): from 20 s (bands at 34 k-points) to 43 s (bands at 68 k-points) on 4 vCPUs (Intel Xeon), summing to 98 s.", "r²SCAN+SOC single point with band energies, 2 runs (12 atoms, 36 k-points): 9 s (with a search for the band edges over many further k-points) and 11 s (bands at 15 k-points) on 16 vCPUs.", "Together these used 19 vCPU-minutes."]}}